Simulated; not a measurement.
{"formula": "LaRuIr2Al4", "space_group": "R-3m", "property": "plasma frequency and Fermi velocity", "method": {"name": "r²SCAN", "program": "The DFT code and BoltzTraP2 26.3.1", "known_error": "In our tests on 28 metals, its plasma frequencies missed the measured ones by 13% in the median and were mostly too high, most of all in the magnets Fe and FeSn, at 1.7 and 2.6 times the measured."}, "notes": ["BoltzTraP2 interpolated the bands from 169 irreducible k-points. The sums over the Fermi surface are at 300 K, without spin–orbit coupling. The plasma frequency is Drude's, unscreened. All electrons are taken to have one mean free path λ, which isn't calculated. Correlations that make electrons heavier are left out."], "values": {"plasma_frequency_eV": 3.74, "rms_fermi_velocity_1e5_m_per_s": 4.72, "resistivity_times_mean_free_path_1e-16_ohm_m2": 17.7, "lowest_plasma_frequency_eV": 2.17, "highest_plasma_frequency_eV": 4.32, "resistivity_times_mean_free_path_along_best_axis_1e-16_ohm_m2": 13.6, "resistivity_times_mean_free_path_along_worst_axis_1e-16_ohm_m2": 43.2}, "structure": {"cell": {"a": 4.216, "c": 27.055}, "sites": [["La", "3a", 0, 0, 0], ["Ru", "3b", 0, 0, 0.5], ["Ir", "6c", 0, 0, 0.2339], ["Al", "6c", 0, 0, 0.135], ["Al", "6c", 0, 0, 0.4102]], "relaxed_in": "r²SCAN", "starting_structure": "a calculated one from the Alexandria database"}, "ground_state": {"method": "r²SCAN", "program": "dft", "energy_above_hull_meV_per_atom": 63, "magnetic_order": "none"}, "notes_on_the_results": {"notes": ["The plasma frequency is 4.32 eV in the ab plane and 2.17 along c, with a root mean square of 3.74. On their own k-mesh, these sums have 0.42 states per eV and atom at the Fermi level.", "The resistivity times λ is 13.6 × 10⁻¹⁶ Ω m² in the ab plane and 43.2 along c, with a harmonic mean of 17.7."]}, "run_times": {"this_property": ["r²SCAN single point with band energies (8 atoms, 392 k-points, bands at 66 k-points): 9 s on 4 vCPUs (AMD EPYC).", "r²SCAN single point with band energies, 2 runs (8 atoms, 392 k-points): 7 s (bands at 169 k-points) and 11 s (bands at 320 k-points) on 16 vCPUs (AMD EPYC).", "BoltzTraP2, band interpolation and Boltzmann transport, 2 runs (8 atoms, 6 bands): 5 s (66 irreducible k-points) and 5 s (169 irreducible k-points) on 4 vCPUs (AMD EPYC).", "Together these used 6.1 vCPU-minutes."]}}